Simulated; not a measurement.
{"formula": "Cs3HgMn2Br9", "space_group": "R3m", "property": "refractive index and optical absorption", "method": {"name": "r²SCAN+U+rVV10 by independent particles, moved to HSE06's gap, without excitons, local fields, phonons or spin–orbit coupling", "program": "dft", "known_error": "We have no test on magnets, and in our tests on 54 other crystals with direct gaps over 1.2 eV, it missed the refractive index measured below the gap by 3% on average."}, "notes": ["In a magnet one shift for all transitions is crude, and those within an ion's own shell, which colour many such crystals, are missing. If p, d or f levels of Hg form a band edge, spin–orbit coupling mixes them, which can brighten a weak or forbidden transition, though not one that parity forbids, and can shrink the spread between polarisations.", "The onsets share the error of HSE06's gap. We have no test on such magnets, and in our tests on 44 magnetic insulators of 3d metals HSE06 missed the measured gap by 0.7 eV on average.", "The remaining notes are on the crystal's structure and ground state.", "In our tests on five chlorides and bromides, the gap in r²SCAN with a U was up to 1.5 eV too narrow.", "r²SCAN+U+rVV10 can choose the wrong magnetic order, or give one to a crystal that really has none."], "caution": "Some of these results are doubtful; see the notes after them.", "structure": {"cell": {"a": 7.649, "c": 29.12}, "sites": [["Cs", "3a", 0, 0, 0], ["Cs", "3a", 0, 0, 0.2222], ["Cs", "3a", 0, 0, 0.4461], ["Hg", "3a", 0, 0, 0.6089], ["Mn", "3a", 0, 0, 0.7219], ["Mn", "3a", 0, 0, 0.8337], ["Br", "9b", 0.1621, 0.8379, 0.7785], ["Br", "9b", 0.1667, 0.8333, 0.3354], ["Br", "9b", 0.1707, 0.8293, 0.5539]], "relaxed_in": "r²SCAN+U+rVV10 (U = 1.7 eV on Mn)", "starting_structure": "a calculated one, made by putting other elements into a structure from the Materials Project or the Crystallography Open Database and relaxing it with the learned potential PET-OMat"}, "values": {"refractive_index_at_long_wavelengths": 1.93, "electronic_permittivity": 3.71, "refractive_index_at_589_nm": 2.01, "refractive_index_at_589_nm_by_polarisation": {"across c": 2.02, "along c": 2.0}, "birefringence_at_long_wavelengths": 0.007, "birefringence_at_589_nm": 0.022, "abbe_number": null, "onset_of_direct_absorption_at_1_per_μm_eV": 2.48, "onset_above_band_gap_eV": 0.1, "onset_of_direct_absorption_at_10_per_μm_eV": 3.39, "direct_absorption_at_589_nm_per_μm": 0, "efficiency_of_an_ideal_solar_cell_0.5_μm_thick_by_direct_absorption_percent": 11.3}, "ground_state": {"method": "r²SCAN+U+rVV10", "program": "dft", "energy_above_hull_meV_per_atom": 11, "magnetic_order": "antiferromagnetic"}, "notes_on_the_results": {"notes": ["Every transition is moved up by 0.63 eV, which makes the least direct gap 2.39 eV, as in HSE06. That is also its band gap.", "The transition across r²SCAN+U+rVV10's least direct gap is weak: its Kane energy 2|p|²/m is 0.28 eV, as a mean over polarisations (0.41 across c and 0.00 along c). The first transition at that point whose mean Kane energy is 1 eV or more lies 0.90 eV higher.", "Some polarisation reaches 1 per μm at 2.41 eV, and at 3.04 eV all of them do, a spread of 0.63 eV. By axis, it is first reached at 2.45 eV across c and 3.04 eV along c.", "Up to 9 eV, the mean ε₂, smoothed by 0.1 eV, has peaks of 1.3 at 3.5 eV, 2.9 at 6.1 eV and 4.2 at 7.6 eV.", "The mean index rises by 0.0891 from 656 to 486 nm, for an Abbe number of 11.4, which doesn't count, since the crystal absorbs at or near those wavelengths.", "Sunlight (AM1.5G) offers 7.7 mA/cm² above the band gap of 2.39 eV, of which a film 500 nm thick on a mirror, with no reflection at its front, absorbs 5.9. With only the radiative loss of a perfect absorber with that gap, a film's efficiency would be 11.3%.", "The order of its spins splits polarisations that the given structure makes alike, so the spread of the onsets is unsure, and the birefringence may owe something to that order."]}, "run_times": {"this_property": ["HSE06 single point with band energies (30 atoms, 9 k-points, bands at 5 k-points, spin-polarised): 2.7 min on 32 vCPUs (Intel Xeon).", "r²SCAN+U+rVV10 single point with independent-particle optics (30 atoms, 64 k-points, 329 bands, k·p interpolation between the k-points, spin-polarised): 12 min on 16 vCPUs (Intel Xeon).", "r²SCAN+U+rVV10 single point with independent-particle optics (30 atoms, 64 k-points, 1 k-point for the optics, 79 empty bands, spin-polarised): 4.2 min on 16 vCPUs (Intel Xeon).", "Together these used 5.7 vCPU-hours."]}}